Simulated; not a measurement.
{"formula": "Yb4Mg3H14", "space_group": "P-62m", "property": "surface energy and band edges", "of": {"face": "(2 0 -2 1)", "terminations": ["3 H (out of 5 H), with H at 0.36 Å beneath it as cut", "2 H (out of 5 H), with H at 0.33 Å beneath it as cut"]}, "method": {"name": "r²SCAN on a slab", "program": "dft", "known_error": "In our r²SCAN tests on ten faces, ionisation energies were 0.8 eV too low on average and up to 1.7 (MgO and ZnO), and seven faces' affinities 0.4 eV off on average and up to 1.2; the surface energy is untested."}, "notes": ["The band edges given are the crystal's own.", "The surface stress is rough: in our test on one face of a metal, it went from 0.8 to 1.9 N/m with the mesh and the thickness.", "The cut shares one plane's atoms unevenly between the two sides, and a face that ends in a whole plane can have very different values.", "The cut breaks 15.9 Yb–H (2.25 to 2.40 Å) and 11.3 Mg–H (1.81 to 2.32 Å) bonds per nm², for the two new faces together.", "The slab's two sides differ, so its energy and stress are their means, and any pair of numbers is in the order of the terminations.", "The slab is bare and stoichiometric. A learned potential (PET-OMat) chose its cut and starting positions, from which r²SCAN relaxed it, with its middle held. A reconstruction may have been missed.", "The remaining notes are on the crystal's structure and ground state.", "r²SCAN binds trivalent Yb too weakly, by about 0.6 eV for each Yb atom beyond its usual error, and divalent YbCl₂ by 0.4, in our tests against measurement.", "r²SCAN puts ytterbium's filled 4f states too high, so the real gap may be much wider than r²SCAN's.", "With spin–orbit coupling a gap in r²SCAN is usually too narrow, so it needn't be nearer the real one than the gap without."], "caution": "Some of these results are doubtful; see the notes after them.", "structure": {"cell": {"a": 6.115, "c": 6.712}, "sites": [["Yb", "2c", "1/3", "2/3", 0], ["Yb", "2e", 0, 0, 0.2339], ["Mg", "3g", 0.4383, 0, 0.5], ["H", "2d", "1/3", "2/3", 0.5], ["H", "3f", 0.7367, 0, 0], ["H", "3g", 0.7739, 0, 0.5], ["H", "6i", 0.382, 0, 0.2163]], "relaxed_in": "r²SCAN", "starting_structure": "a calculated one from the Materials Project", "slab": {"atoms": 168, "thickness_A": 19.7, "surface_cell": {"a": 6.11, "b": 14.75, "gamma": 78.0}}}, "values": {"mean_surface_energy_J_per_m2": null, "ionisation_energy_eV": [2.73, 3.02], "electron_affinity_eV": [1.99, 2.29], "work_function_eV": [2.73, 3.02], "mean_tensile_surface_stress_averaged_over_directions_N_per_m": 1.2, "outer_atoms_move_out_from_slab_middle_A": [{"H": {"least": -0.21, "greatest": 0.01}}, {"H": -0.19}]}, "ground_state": {"method": "r²SCAN", "program": "dft", "energy_above_hull_meV_per_atom": 14, "magnetic_order": "none"}, "notes_on_the_results": {"notes": ["Relaxed in a learned potential, the crystal would itself distort in this face's cell. That may have lowered the surface energy by up to 0.34 J/m², so it isn't given as a value. The slab's free planes may have distorted too, so its other values are less sure.", "Relaxing forms new Mg–H bonds of 2.01 Å in place of severed ones.", "It moves H atoms by up to 1.7 Å, so the values are of a face that has rearranged, and may no longer end as it was cut.", "The slab has next to no gap, because its faces have states of their own or charge passes between them. Moments or a larger reconstruction could open a gap and lower the energy.", "A calculation of the band edges in HSE06 failed.", "The values leave out spin–orbit coupling, which takes the crystal's gap from 0.74 to 0.40 eV, and can move both band edges.", "Another cut of this face, which the learned potential puts about as low or lower, wasn't calculated to the end or failed a check."]}, "run_times": {"this_property": ["The learned potential PET-OMat, first guess at the structure, which DFT may not use (21 atoms): 7 s on 4 vCPUs (Intel Xeon).", "The learned potential PET-OMat, screening and relaxations of candidate slabs, 4 runs (at most 128 atoms): from 2.7 min (1 face) to 20 min (12 faces) on 16 vCPUs, summing to 37 min.", "r²SCAN single point, 35 runs: from 12 s (21 atoms, 810 k-points) to 12 min (210 atoms, 30 k-points, cell with vacuum) on 16 vCPUs (AMD EPYC), summing to 1.8 h.", "r²SCAN single point, 4 runs (21 atoms): from 16 s (150 k-points) to 58 s (180 k-points) on 4 vCPUs (AMD EPYC), summing to 2.5 min.", "r²SCAN relaxation in a fixed cell, 14 runs (cell with vacuum): from 52 s (63 atoms, 24 k-points, 2 steps) to 9.6 min (168 atoms, 18 k-points, 9 steps) on 16 vCPUs (AMD EPYC), summing to 55 min.", "r²SCAN single point with band energies, 3 runs (bands at 17 k-points, cell with vacuum): from 5.4 min (126 atoms, 45 k-points) to 11 min (168 atoms, 36 k-points) on 16 vCPUs (AMD EPYC), summing to 26 min.", "r²SCAN single point with band energies, 2 runs (21 atoms, bands at 1 k-point): 9 s (100 k-points) and 13 s (5×5×5 k-mesh) on 4 vCPUs (AMD EPYC).", "HSE06 single point with band energies (21 atoms, 100 k-points, bands at 5 k-points): 2.2 min on 16 vCPUs (AMD EPYC).", "HSE06 single point, with its SCF unconverged, 4 runs (105 atoms, 8 k-points, cell with vacuum): 33 to 45 min each on 32 vCPUs (AMD EPYC), summing to 2.6 h.", "Together these used 144 vCPU-hours.", "These runs were for 8 cuts of its faces together."]}}